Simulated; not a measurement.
{"material": "amorphous SiO₂/largely crystalline HfO₂ with an oxide layer of 50% B and 50% Ra", "family": "dipole layers between amorphous silica and largely crystalline hafnia", "design": {"dopant": "Ra", "codopant": "B", "share": 50}, "added_cations_1e14_per_cm2": {"B": 3.63, "Ra": 3.63}, "method": "Learned potentials made this structure. NEP89 quenched the two films, and PET-MAD relaxed them, and then, with every mass set to 25 u, melted the middle of the stack at 5000 K, held it at 3200 K for 4.5 ps, cooled it to 1400 K in 9 ps and then to 100 K, and relaxed it. r²SCAN at 500 eV (PAW, Γ point, dipole correction) then relaxed it for up to 12 steps, towards 0.12 eV/Å. Atoms tagged 0 stayed where the potentials put them, and those tagged 2 moved as one body. The undoped stacks' and crystalline oxides' values were calculated beforehand in the DFT code, with the same PAW files. A threshold shift is the vacuum step of a blank, which is the same stack with a layer of HfO₂, less this stack's.", "check_against_measurements": "This method missed its check: for six elements, differences between mean shifts were 0.32 V off, where 0.25 was allowed and predicting no change gives 0.44. That supports a large change's direction, and not its size. The other quantities are unchecked. No measured shift was compared for B. No measured shift was compared for Ra.", "limits": "There is no silicon channel, gate metal or fixed charge, and the layer was put at the interface by hand. The potentials have no explicit long-range electrostatics. PET-MAD's energies favour large dipoles more than r²SCAN's do, so it probably exaggerates differences between layers. The slab's free faces can set its gap. The melt's height is fixed by an assumed volume for each oxide, which the added thickness mostly repeats.", "note": "This is one small glass. Its step scatters from glass to glass by 0.6 to 1.2 V, depending on the layer, so only the mean of many is a prediction. A state's shares are as the DFT code divides it among the atoms, and another division would give other shares.", "zero_of_the_shifts": "The blank only adds HfO₂ to HfO₂, which should shift nothing, yet its vacuum step lies 0.26 ± 0.05 V from that of the stack with no layer, for an unknown cause. So the zero of these shifts is unsure by about that much, and those from the blank were mostly more negative than the measured ones.", "threshold_shift_of_all_cells_V": {"mean": -0.933, "standard_error": 0.08, "cells": 128, "mean_from_the_stack_with_no_layer": -0.669}, "r2SCAN": {"vacuum_step_hafnia_less_silica_eV": -0.018, "slab_gap_eV": 3.976, "highest_filled_state_shares": {"O": 0.95, "Si": 0.0, "Hf": 0.05, "B": 0.0, "Ra": 0.0}, "lowest_empty_state_shares": {"O": 0.67, "Si": 0.14, "Hf": 0.02, "B": 0.03, "Ra": 0.13}, "threshold_shift_V": -0.866, "largest_force_left_eV_per_angstrom": 0.074, "dopants": {"B": {"effective_coordination_number": 2.74, "oxygen_bond_angstrom": 1.342, "share_of_its_oxygens_on_Si": 0.18, "share_of_its_oxygens_on_Hf": 0.73}, "Ra": {"effective_coordination_number": 5.74, "oxygen_bond_angstrom": 2.75, "share_of_its_oxygens_on_Si": 0.05, "share_of_its_oxygens_on_Hf": 0.9}}, "Si_O_Si_bridges": 46, "oxygens_on_one_Si": 4, "O_O_bonds": 0}, "structure_from_the_learned_potentials": {"cell_angstrom": [10.5, 10.5, 29.0], "elements": "O Si O O O O Si O O O Si O O Si O O Si Si Si O O Si O O O Si Si O Si O O O Si O O Si Si O O Si O Si O Si O O O O Si Si O O Si O O Si O O Si O O O O O O O Si O O O Si O O O Hf O O O O O Hf O O Hf O O Hf O O O Hf O O O Hf O O O Hf O Hf O O O O O O O O O O O Hf O O Hf Hf Hf O O Hf O O Hf Hf Hf Hf Hf Hf Hf O O O Hf Hf Hf O O O O O O Hf O B B O Ra B O O O O O Ra O O O B Ra Ra O", "tags": "010010001011001101110100101100110100100110001000000100100001011101101111112212221112112212212112212111222112122222112122222121222111111121111212111111111111111111", "positions_angstrom": [[7.891, 5.193, 6.245], [9.371, 1.456, 10.315], [6.822, 0.282, 7.975], [1.609, 0.13, 7.925], [2.029, 1.352, 10.12], [0.536, 1.276, 5.804], [8.693, 3.921, 6.909], [8.406, 7.182, 7.946], [4.57, 1.279, 11.667], [0.491, 7.145, 7.839], [8.422, 4.94, 9.92], [7.881, 1.798, 9.787], [2.058, 3.404, 5.295], [9.74, 7.282, 8.885], [9.49, 6.176, 10.031], [7.027, 8.857, 9.875], [4.563, 2.6, 8.184], [4.698, 10.214, 11.383], [2.325, 8.391, 11.264], [6.826, 5.236, 9.948], [5.439, 8.671, 7.678], [9.819, 9.114, 11.186], [3.94, 5.146, 5.156], [1.858, 6.798, 5.566], [2.518, 8.071, 9.662], [4.308, 0.776, 5.855], [5.65, 5.969, 10.792], [0.795, 8.738, 11.732], [6.03, 9.64, 8.829], [7.02, 7.79, 5.772], [8.548, 8.462, 12.004], [2.601, 2.523, 12.286], [7.302, 1.797, 8.241], [9.835, 8.707, 9.626], [4.41, 7.724, 5.41], [0.564, 7.515, 6.242], [7.018, 8.463, 11.452], [9.622, 7.086, 5.614], [4.414, 2.258, 5.106], [3.279, 2.036, 10.935], [9.456, 0.188, 11.311], [1.221, 1.483, 8.728], [6.127, 2.892, 8.281], [3.434, 6.524, 5.892], [4.554, 5.12, 11.673], [3.928, 3.719, 7.229], [5.436, 10.142, 5.498], [4.317, 1.161, 7.447], [8.194, 6.815, 6.366], [3.628, 3.622, 5.64], [8.135, 2.38, 6.957], [3.265, 9.603, 11.77], [0.884, 2.815, 6.224], [3.536, 6.479, 7.502], [10.145, 1.292, 8.934], [1.424, 10.497, 6.303], [8.848, 4.271, 8.47], [2.868, 0.084, 5.567], [5.616, 8.594, 6.061], [10.14, 2.61, 11.13], [0.703, 9.109, 5.985], [5.972, 9.531, 12.166], [2.926, 7.144, 12.103], [4.846, 10.144, 9.774], [10.112, 3.799, 6.136], [3.982, 2.815, 9.689], [3.312, 6.724, 9.099], [1.507, 2.741, 7.74], [2.593, 5.54, 10.008], [1.567, 1.298, 14.743], [2.939, 5.572, 11.635], [4.821, 6.839, 9.713], [6.578, 8.894, 19.896], [6.746, 10.283, 16.37], [10.147, 0.803, 22.364], [8.399, 10.186, 22.077], [10.131, 1.048, 20.201], [6.647, 9.864, 23.889], [8.398, 7.463, 21.885], [8.394, 2.213, 21.878], [6.573, 5.042, 18.525], [2.766, 3.794, 15.202], [0.505, 3.634, 15.66], [4.896, 8.717, 23.466], [10.122, 6.802, 20.063], [8.71, 9.221, 18.574], [1.395, 8.719, 23.47], [1.395, 4.94, 22.08], [4.832, 1.107, 18.198], [4.896, 10.188, 22.075], [8.396, 3.464, 23.464], [6.622, 3.65, 20.051], [8.397, 4.938, 22.078], [6.543, 5.369, 15.999], [8.228, 7.643, 19.736], [3.147, 2.172, 23.834], [3.151, 7.423, 23.842], [7.812, 6.659, 18.06], [6.646, 6.052, 22.369], [3.207, 1.05, 20.229], [10.206, 0.077, 18.353], [8.436, 1.237, 18.098], [4.894, 4.939, 22.079], [6.643, 7.424, 23.837], [6.645, 2.172, 23.832], [1.84, 6.465, 18.132], [8.072, 3.834, 17.983], [4.892, 7.464, 21.882], [3.222, 6.282, 20.262], [4.894, 2.213, 21.878], [10.142, 2.171, 23.837], [1.396, 10.188, 22.077], [3.146, 0.803, 22.363], [1.393, 7.466, 21.888], [1.118, 9.196, 18.715], [8.395, 2.593, 19.654], [8.398, 8.716, 23.468], [3.302, 5.091, 18.548], [3.145, 9.865, 23.89], [1.392, 2.216, 21.88], [4.895, 3.464, 23.464], [10.148, 9.863, 23.893], [10.143, 7.421, 23.846], [1.541, 7.554, 19.763], [10.146, 6.054, 22.372], [1.36, 2.526, 19.826], [1.394, 3.466, 23.466], [6.648, 0.801, 22.362], [3.145, 6.054, 22.371], [6.667, 10.365, 18.388], [3.21, 8.83, 19.98], [3.1, 3.618, 19.937], [6.657, 1.126, 20.103], [1.424, 3.249, 13.687], [4.909, 7.756, 19.726], [4.911, 2.446, 19.75], [6.645, 4.612, 23.892], [6.587, 6.309, 20.241], [4.845, 9.105, 18.047], [10.212, 3.604, 19.612], [4.924, 3.822, 18.103], [10.145, 4.611, 23.894], [3.081, 10.311, 18.548], [3.144, 4.612, 23.894], [9.53, 3.494, 11.989], [1.465, 0.429, 15.81], [1.483, 1.26, 18.328], [4.378, 1.728, 15.55], [1.777, 3.74, 16.168], [2.033, 3.851, 17.497], [9.888, 3.466, 13.292], [8.588, 4.293, 11.418], [0.189, 0.115, 16.327], [4.878, 6.392, 18.171], [5.722, 8.034, 15.698], [2.609, 10.384, 16.419], [1.885, 4.892, 12.615], [6.593, 3.182, 14.76], [6.575, 4.288, 15.353], [8.796, 1.623, 15.312], [10.039, 5.446, 17.38], [6.399, 7.01, 11.817]]}, "structure_after_r2SCAN": {"cell_angstrom": [10.5, 10.5, 29.0], "elements": "O Si O O O O Si O O O Si O O Si O O Si Si Si O O Si O O O Si Si O Si O O O Si O O Si Si O O Si O Si O Si O O O O Si Si O O Si O O Si O O Si O O O O O O O Si O O O Si O O O Hf O O O O O Hf O O Hf O O Hf O O O Hf O O O Hf O O O Hf O Hf O O O O O O O O O O O Hf O O Hf Hf Hf O O Hf O O Hf Hf Hf Hf Hf Hf Hf O O O Hf Hf Hf O O O O O O Hf O B B O Ra B O O O O O Ra O O O B Ra Ra O", "tags": "010010001011001101110100101100110100100110001000000100100001011101101111112212221112112212212112212111222112122222112122222121222111111121111212111111111111111111", "positions_angstrom": [[7.891, 5.193, 6.245], [9.379, 1.516, 10.296], [6.822, 0.282, 7.975], [1.609, 0.13, 7.925], [2.013, 1.411, 10.139], [0.536, 1.276, 5.804], [8.693, 3.921, 6.909], [8.406, 7.182, 7.946], [4.486, 1.35, 11.702], [0.491, 7.145, 7.839], [8.343, 5.0, 9.852], [7.874, 1.795, 9.781], [2.058, 3.404, 5.295], [9.74, 7.282, 8.885], [9.475, 6.179, 10.024], [7.036, 8.884, 9.86], [4.563, 2.6, 8.184], [4.675, 10.302, 11.351], [2.332, 8.468, 11.2], [6.767, 5.367, 9.812], [5.439, 8.671, 7.678], [9.83, 9.16, 11.155], [3.94, 5.146, 5.156], [1.858, 6.798, 5.566], [2.49, 8.162, 9.589], [4.308, 0.776, 5.855], [5.629, 6.065, 10.741], [0.799, 8.755, 11.693], [6.03, 9.64, 8.829], [7.02, 7.79, 5.772], [8.547, 8.544, 11.979], [2.67, 2.984, 12.134], [7.302, 1.797, 8.241], [9.826, 8.717, 9.602], [4.41, 7.724, 5.41], [0.564, 7.515, 6.242], [7.012, 8.53, 11.442], [9.622, 7.086, 5.614], [4.414, 2.258, 5.106], [3.246, 2.174, 10.929], [9.519, 0.239, 11.259], [1.221, 1.483, 8.728], [6.127, 2.892, 8.281], [3.434, 6.524, 5.892], [4.548, 5.195, 11.606], [3.928, 3.719, 7.229], [5.436, 10.142, 5.498], [4.317, 1.161, 7.447], [8.194, 6.815, 6.366], [3.628, 3.622, 5.64], [8.135, 2.38, 6.957], [3.239, 9.697, 11.726], [0.884, 2.815, 6.224], [3.536, 6.479, 7.502], [10.142, 1.333, 8.91], [1.424, 10.497, 6.303], [8.848, 4.271, 8.47], [2.868, 0.084, 5.567], [5.616, 8.594, 6.061], [10.102, 2.703, 11.1], [0.703, 9.109, 5.985], [5.964, 9.628, 12.126], [3.029, 7.256, 11.981], [4.862, 10.224, 9.753], [10.112, 3.799, 6.136], [3.992, 2.842, 9.66], [3.292, 6.801, 9.077], [1.507, 2.741, 7.74], [2.58, 5.612, 9.956], [1.486, 1.628, 14.245], [2.937, 5.666, 11.583], [4.791, 6.971, 9.696], [6.519, 9.798, 19.469], [6.619, 11.124, 15.982], [10.078, 1.789, 21.915], [8.331, 11.173, 21.628], [10.084, 2.023, 19.768], [6.579, 10.851, 23.44], [8.329, 8.449, 21.436], [8.326, 3.2, 21.429], [6.498, 5.945, 18.052], [2.696, 4.08, 15.142], [0.415, 4.043, 15.499], [4.828, 9.704, 23.017], [10.052, 7.692, 19.619], [8.649, 10.118, 18.188], [1.327, 9.705, 23.021], [1.327, 5.927, 21.631], [4.756, 2.011, 17.758], [4.827, 11.174, 21.625], [8.327, 4.451, 23.015], [6.561, 4.586, 19.595], [8.328, 5.924, 21.628], [6.316, 6.196, 15.605], [8.164, 8.526, 19.273], [3.079, 3.158, 23.384], [3.082, 8.41, 23.393], [7.746, 7.553, 17.58], [6.578, 7.038, 21.919], [3.118, 2.014, 19.786], [10.127, 0.966, 17.98], [8.343, 2.109, 17.718], [4.825, 5.926, 21.629], [6.574, 8.41, 23.388], [6.577, 3.159, 23.382], [1.8, 7.393, 17.661], [7.965, 4.708, 17.478], [4.824, 8.451, 21.433], [3.156, 7.218, 19.822], [4.825, 3.2, 21.428], [10.074, 3.157, 23.387], [1.327, 11.175, 21.628], [3.077, 1.789, 21.913], [1.324, 8.453, 21.438], [1.028, 10.124, 18.389], [8.325, 3.537, 19.202], [8.329, 9.703, 23.019], [3.219, 6.004, 18.158], [3.076, 10.851, 23.441], [1.324, 3.202, 21.431], [4.826, 4.451, 23.014], [10.079, 10.85, 23.444], [10.075, 8.408, 23.397], [1.455, 8.451, 19.317], [10.077, 7.041, 21.922], [1.289, 3.487, 19.332], [1.326, 4.453, 23.017], [6.579, 1.788, 21.913], [3.076, 7.041, 21.921], [6.575, 11.268, 18.006], [3.123, 9.744, 19.59], [3.043, 4.569, 19.576], [6.563, 2.062, 19.684], [1.352, 3.558, 13.616], [4.832, 8.68, 19.313], [4.831, 3.375, 19.294], [6.577, 5.599, 23.442], [6.515, 7.234, 19.785], [4.752, 10.019, 17.7], [10.11, 4.549, 19.164], [4.819, 4.756, 17.699], [10.077, 5.598, 23.444], [3.0, 11.21, 18.173], [3.076, 5.599, 23.444], [9.468, 3.651, 11.875], [1.352, 0.957, 15.453], [1.406, 2.155, 17.864], [4.439, 2.078, 14.942], [1.662, 4.23, 16.047], [1.82, 4.712, 17.311], [9.849, 3.827, 13.133], [8.408, 4.277, 11.294], [0.078, 0.793, 15.968], [4.794, 7.32, 17.738], [5.466, 8.752, 15.547], [2.508, 11.017, 16.088], [1.78, 5.222, 12.564], [6.34, 3.98, 14.424], [6.31, 5.09, 15.004], [8.53, 2.402, 15.114], [9.984, 6.299, 16.869], [6.411, 7.072, 11.766]]}, "run_times": ["melt and quench of 2 cells with the learned potential PET-MAD, 64 runs (162 atoms): 3,363 to 5,382 s each on 4 vCPUs (AMD EPYC).", "r²SCAN relaxation, 128 runs (162 atoms): 277 to 1,927 s each on 16 vCPUs (AMD EPYC, Intel Xeon).", "HSE06 single point, 4 runs (162 atoms): 402 to 919 s each on 16 vCPUs (AMD EPYC, Intel Xeon)."]}